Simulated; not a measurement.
{"formula": "AgCd2InSe4", "space_group": "I-42m", "property": "point defect", "of": {"defect": "V on In's site"}, "method": {"name": "HSE06 supercell at one k-point, with the atoms held where r²SCAN+rVV10 left them after a search in PBEsol, and corrected for its size", "program": "VASP 6.6.1, with our DFT code for the band gap and the permittivities, and pydefect 0.10.1 for the correction", "known_error": "Twelve levels of V to Ni in five semiconductors, none an oxide or halide, lay 0.2 eV too near the valence band on average and up to 0.75."}, "notes": ["Charges from +2 to −2 were calculated, in a supercell of 48 atoms whose images lie 11.4 Å apart. There, at one mean-value k-point, away from Γ, VASP relaxed 22 defect structures with PBEsol, and then, with r²SCAN+rVV10, the best at each charge that the defect held. A relaxation stops, often at its first step in the second functional, once it is predicted to gain under 4 meV more in the first or 8 meV in the second, and that gain is counted. One that runs out of steps may have up to 50 meV left. The size correction (after Kumagai and Oba) uses a static permittivity of 10.4 to 10.6 by axis.", "Where V has a partly filled d or f shell, its levels are less sure, since its structures and spins are r²SCAN's, and a hybrid too can misplace such a shell.", "Only the nearest neighbours are listed, so longer bonds may be left out.", "The remaining notes are on the crystal's structure and ground state.", "r²SCAN+rVV10 puts Cu's and Ag's filled d levels too high, so such a compound's gap is typically 0.6 to 1.1 eV too narrow, and can close."], "structure": {"cell": {"a": 6.115, "c": 11.978}, "sites": [["Ag", "2a", 0, 0, 0], ["Cd", "4d", 0, 0.5, 0.25], ["In", "2b", 0, 0, 0.5], ["Se", "8i", 0.2468, 0.2468, 0.3769]], "relaxed_in": "r²SCAN+rVV10", "starting_structure": "a calculated one from the Alexandria database"}, "values": {"host_band_gap_eV": 1.19, "stable_charges": [0], "transition_levels": []}, "ground_state": {"method": "r²SCAN+rVV10", "program": "our DFT code", "energy_above_hull_meV_per_atom": 1, "magnetic_order": "none"}, "notes_on_the_results": {"notes": ["VASP then ran HSE06 on three of the defect's structures and on the perfect cell, with the atoms held. Those are the states that were stable in r²SCAN or might become so, and the hybrid hasn't tested any other charge. The valence-band top is the perfect cell's highest level, moved by r²SCAN's step from its k-point to the true top, and the gap of 1.2 eV is HSE06's by our DFT code.", "The defect is neutral at every Fermi level, with no level found in the gap. No positive state was found to be stable in the gap (though the crossing (+1/0) lies only 0.03 eV inside the valence band). No negative state was found to be stable in the gap.", "Counting from the valence-band top, the study from r²SCAN+rVV10's energies, in the same gap, has (+1/0) at 0.35 eV.", "At a charge of 0, with two unpaired electrons and 91% of the atoms' spin on one V, it has 4 Se at 2.45 Å, where In had 4 Se at 2.59 Å."]}, "run_times": {"this_property": ["Our DFT code, r²SCAN single point, 2 runs (8 atoms): 6 s (75 k-points) and 12 s (200 k-points) on 4 vCPUs (Intel Xeon 6975P-C).", "Our DFT code, r²SCAN single point with band energies, 3 runs (8 atoms): from 8 s (75 k-points, bands at 4 k-points) to 14 s (5×5×5 k-mesh, bands at 70 k-points) on 4 vCPUs, summing to 31 s.", "Our DFT code, HSE06 single point (8 atoms, 75 k-points): 36 s on 16 vCPUs (AMD EPYC).", "Our DFT code, r²SCAN DFPT Γ-point phonons, permittivity and Born charges with their ground state (8 atoms, 200 k-points, further k-points of its own for the field's response): 4.3 min on 4 vCPUs (Intel Xeon 6975P-C).", "pydefect, finite-size charge corrections, 22 runs: 2 to 3 s each on 4 vCPUs, summing to 56 s.", "Its runs, timed or not, include those on the perfect crystal, and the semilocal search for the defect's structures."]}}